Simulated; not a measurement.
{"material": "amorphous Ge₃₂Sb₁₁Te₃₀.₂Se₂₆.₈", "family": "chalcogenide glasses", "design": {"Ge": 32, "As": 0, "Sb": 11, "Si": 0, "Ga": 0, "chalcogens": {"Te": 53, "Se": 47}}, "nominal_atomic_percent": {"Ge": 32, "Sb": 11, "Te": 30.21, "Se": 26.79}, "method": "A learned potential (a NEP fitted to r²SCAN-D3) cooled 16 melts of about 400 atoms from 1400 K at 0.5 K/ps in LAMMPS. The melts were cooled under 0.1 GPa, which was then released. The densities and neighbours are the potential's, at 300 K, over the 16 that stayed amorphous. The mean coordination counts an atom's neighbours, which lie within 1.18 times the sum of the covalent radii. The neighbours are counted in the same way. The rest are means over small cells, which the potential quenched faster. r²SCAN-D3 in the DFT code relaxed the atoms without spin, in a cell whose volume the potential had set, and HSE06 was run on the result. A gap lies between a cell's highest filled and lowest empty levels at Γ. The gap without tail states leaves about four orbitals per hundred atoms out of each band. The formation energy is from the elements' crystals, with no correction. The quench is many orders of magnitude faster than any real melt's, and the glass has no hydrogen or pores, so a deposited film may be denser or lighter. This composition may crystallise or unmix when it is really melted. In tests r²SCAN-D3 lowered the potential's resting cells by 20 to 75 meV/atom, so the potential's structures are approximate.", "check_against_measurements": {"summary": "This method's density was compared with 44 bulk chalcogenide glasses. It was 5% low on average and 12% low at worst, and a change between any two was off by 4.4% (root mean square). Between like glasses of one series it did no better than keeping the volume of an atom constant. The error follows the composition, for a reason that is unchecked. Ge–As–Se glasses with at most 25% Ge and at least 60% Se were 6 to 10% too light and GeS₂ 12%, while selenides with 33 to 40% Ge were within 2%, glasses with Ga within about 3%, and tellurides 0 to 5% too light. The number density is the same quantity over the known mean mass, so it has the same errors. No deposited film was compared, and nor was any gap, formation energy or coordination number.", "properties": {"density": {"bar": "met", "least_change_taken_as_resolved": "13%"}, "number density": {"bar": "met", "least_change_taken_as_resolved": "13%"}}}, "density_g_per_cm3": {"mean": 5.109, "standard_error": 0.009}, "atoms_per_nm3": {"mean": 31.935, "standard_error": 0.057}, "mean_coordination": {"mean": 2.882, "standard_error": 0.007}, "formation_energy_ev_per_atom": {"mean": -0.055, "standard_error": 0.003}, "r2scan_gap_ev": {"mean": 0.655, "standard_error": 0.057}, "r2scan_gap_without_tail_states_ev": {"mean": 1.152, "standard_error": 0.038}, "hse06_gap_ev": {"mean": 0.941, "standard_error": 0.067}, "hse06_gap_without_tail_states_ev": {"mean": 1.491, "standard_error": 0.043}, "each_glass_density_g_per_cm3": [5.115, 5.131, 5.062, 5.12, 5.06, 5.089, 5.092, 5.138, 5.051, 5.108, 5.191, 5.09, 5.142, 5.144, 5.089, 5.122], "neighbours": {"Ge": {"Ge": {"number": 0.447, "distance_angstrom": 2.566}, "Sb": {"number": 0.08, "distance_angstrom": 2.769}, "Se": {"number": 1.497, "distance_angstrom": 2.471}, "Te": {"number": 1.638, "distance_angstrom": 2.729}}, "Sb": {"Ge": {"number": 0.232, "distance_angstrom": 2.769}, "Sb": {"number": 0.065, "distance_angstrom": 2.989}, "Se": {"number": 1.092, "distance_angstrom": 2.686}, "Te": {"number": 1.926, "distance_angstrom": 2.936}}, "Se": {"Ge": {"number": 1.789, "distance_angstrom": 2.471}, "Sb": {"number": 0.449, "distance_angstrom": 2.686}, "Te": {"number": 0.002, "distance_angstrom": 2.567}}, "Te": {"Ge": {"number": 1.734, "distance_angstrom": 2.729}, "Sb": {"number": 0.701, "distance_angstrom": 2.936}, "Se": {"number": 0.002, "distance_angstrom": 2.567}, "Te": {"number": 0.03, "distance_angstrom": 2.945}}}, "small_cells": {"asked": 6, "relaxed": 6, "with_hse06": 6, "whose_relaxation_ended_early": 0, "with_crystalline_order": 0}, "run_times": ["a learned potential's quench at 0.5 K/ps in LAMMPS, 4 melts to a run, 4 runs (399 to 400 atoms): 5,291 to 7,070 s each on 4 vCPUs (AMD EPYC).", "a learned potential's quench of 6 small cells in LAMMPS (78 atoms): 232 s on 4 vCPUs (AMD EPYC).", "r²SCAN-D3 relaxation, 6 runs (78 to 82 atoms): 100 to 365 s each on 16 vCPUs (AMD EPYC, Intel Xeon).", "r²SCAN-D3 single point, 6 runs (78 to 82 atoms): 10 to 20 s each on 16 vCPUs (AMD EPYC, Intel Xeon).", "HSE06 single point, 6 runs (78 to 82 atoms): 27 to 51 s each on 16 vCPUs (AMD EPYC, Intel Xeon)."]}